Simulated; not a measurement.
{"formula": "Rb3CoRh2S6", "space_group": "C2/m", "property": "relaxed structure and formation energy", "method": {"name": "r²SCAN", "program": "dft", "known_error": "On compounds other than oxides and halides in our tests, it missed measured formation enthalpies by 0.06 eV per atom and volumes by 1.6% on average. Its competing phases and elements may have used any of our builds. Put on one zero, their energies agreed within 0.13 meV per atom in nine of ten, but about one magnetic run in fifty ended in another state."}, "notes": ["A learned potential took the relaxation's first steps, and DFT finished it. No distortion of lower symmetry was looked for, except any that an order of spins or orbitals brings, so the crystal may be unstable against one.", "The hull is built from a list of measured and predicted phases of these elements, in the same method. Most of those were relaxed by a learned potential and then loosely by DFT, which in a few left the potential's cell as it was.", "In our tests the cohesive energies of 22 transition metals missed by 0.4 eV per atom on average, and a compound carries its elements' errors in proportion.", "A label such as Rb1 counts that element's sites, in the structure's order.", "Our list of phases has no other structure of this formula, so none was compared.", "The gap in r²SCAN is typically 20 to 30% too narrow, by our tests."], "values": {"formation_energy_eV_per_atom": -0.85, "energy_above_hull_meV_per_atom": 34, "cohesive_energy_eV_per_atom": 3.82, "band_gap_eV": 1.26, "gap_is_direct": false, "least_direct_gap_eV": 1.43, "density_g_per_cm3": 4.81, "volume_Å3_per_atom": 20.52, "magnetic_order": "none", "dimensions_of_bonding": 3, "is_polar": false, "nearest_neighbours_Å": {"Co–S": 2.34, "Rh–S": 2.41, "Rb–S": 3.2}, "neighbours": {"Rb1": "6 S (4 at 3.20 and 2 at 3.25 Å)", "Rb2": "6 S (2 at 3.20, 2 at 3.22 and 2 at 3.24 Å)", "Co": "6 S at 2.34 Å [CoS₆ octahedron, angles 81 to 99°]", "Rh": "6 S (4 at 2.41 and 2 at 2.42 Å) [RhS₆ octahedron, angles 78 to 100°]", "S1": "1 Co at 2.34 Å, 2 Rh at 2.42 Å and 3 Rb (2 at 3.22 and 1 at 3.25 Å)", "S2": "1 Co at 2.34 Å, 2 Rh at 2.41 Å and 3 Rb (2 at 3.20 and 1 at 3.24 Å)"}, "shortest_distances_of_other_pairs_Å": {"Rb–Rb": 3.61, "Rh–Rh": 3.65, "Co–Rh": 3.65}, "lowest_mixture_of_other_formulas": [{"formula": "Rb2CoS2", "space_group": "Ibam", "share_of_atoms": 0.417, "formation_energy_eV_per_atom": -1.038, "structure_is_from": "the Materials Project"}, {"formula": "RbRh4S8", "space_group": "C2/m", "share_of_atoms": 0.361, "formation_energy_eV_per_atom": -0.695, "structure_is_by_analogy": true}, {"formula": "RbRhS2", "space_group": "R-3m", "share_of_atoms": 0.222, "formation_energy_eV_per_atom": -0.904, "structure_is_from": "Alexandria"}], "energy_above_that_mixture_meV_per_atom": 34}, "structure": {"cell": {"a": 6.316, "b": 10.939, "c": 7.433, "beta": 106.45}, "sites": [["Rb", "2a", 0, 0, 0], ["Rb", "4g", 0, 0.3302, 0], ["Co", "2d", 0, 0.5, 0.5], ["Rh", "4h", 0, 0.1667, 0.5], ["S", "4i", 0.2285, 0, 0.6592], ["S", "8j", 0.2149, 0.3378, 0.658]], "relaxed_in": "r²SCAN", "before_relaxation": {"source": "a calculated one from the Alexandria database", "space_group": "C2/m", "cell": {"a": 6.398, "b": 11.079, "c": 7.383, "beta": 106.79}, "sites": [["Rb", "2a", 0, 0, 0], ["Rb", "4g", 0, 0.3302, 0], ["Co", "2d", 0, 0.5, 0.5], ["Rh", "4h", 0, 0.1667, 0.5], ["S", "4i", 0.2287, 0, 0.6564], ["S", "8j", 0.2135, 0.3383, 0.6554]]}}, "notes_on_the_results": {"notes": ["Through its 6 S, Co shares edges with 6 Rh. Through its 6 S, Rh shares edges with 3 Co and 3 Rh. That count leaves out Rb.", "The formation energy is relative to bcc Rb, ferromagnetic fcc Co (lower in r²SCAN than its usual form), fcc Rh and orthorhombic S₈.", "No lower state came from starting with parallel or opposed spins.", "The band gap is indirect, from a point near k = (0.13, 0.38, 0.4) to a point near k = (0.49, 0.03, −0.41). The least direct gap lies at a point near k = (0.45, 0.01, −0.43). Here k is in the reciprocal axes of the conventional cell."]}, "run_times": {"relaxation_and_ground_state": ["The learned potential PET-OMat, first guess at the structure, which DFT may not use (12 atoms): 7 s on 4 vCPUs (AMD EPYC).", "r²SCAN single point, 3 runs (12 atoms): from 9 s (24 k-points, light settings) to 31 s (180 k-points) on 4 vCPUs (Intel Xeon), summing to 66 s.", "r²SCAN single point, 6 runs (spin-polarised, light settings): from 10 s (12 atoms, 144 k-points) to 53 s (24 atoms, 72 k-points) on 16 vCPUs (Intel Xeon), summing to 2.6 min.", "r²SCAN relaxation (12 atoms, 45 k-points, 5 steps): 26 s on 4 vCPUs (Intel Xeon).", "r²SCAN relaxation, 2 runs (12 atoms, 180 k-points, spin-polarised): 54 s (6 steps) and 61 s (10 steps) on 16 vCPUs (Intel Xeon).", "r²SCAN single point with band energies, 3 runs (12 atoms, 45 k-points): from 8 s (bands at 110 k-points) to 12 s (bands at 95 k-points) on 16 vCPUs, summing to 29 s.", "Together these used 87 vCPU-minutes."]}}